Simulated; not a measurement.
{"formula": "Sc7Te", "space_group": "Cmcm", "property": "electric field gradients and quadrupole couplings", "method": {"name": "r²SCAN", "program": "dft", "known_error": "These runs use the DFT code's usual PAW data, as the ground state did."}, "notes": ["The gradients are for atoms at rest. Vzz is the tensor's principal value of largest size. A coupling is the size of eQVzz/h, for the isotope's tabulated quadrupole moment Q (Stone, IAEA, INDC(NDS)-0833, 2021). A site's number counts its element's sites in the structure's order.", "Spin–orbit coupling is left out, which can move the gradients at and beside Te. In our tests it moved some heavy elements' by next to nothing, and Bi's in Bi₂Se₃ by over half.", "The gradients are those of the magnetic state, whose order, uneven filling of the orbitals or slight distortion can give a site a gradient or an asymmetry that the structure's symmetry forbids. Where it makes a site's atoms differ, the largest is given. An NQR line leaves out the hyperfine field of that order, which would split it."], "caution": "Some of these results are doubtful; see the notes after them.", "structure": {"cell": {"a": 3.613, "b": 11.558, "c": 18.695}, "sites": [["Sc", "4c", 0, 0.0636, 0.25], ["Sc", "8f", 0, 0.1436, 0.0137], ["Sc", "8f", 0, 0.2539, 0.6447], ["Sc", "8f", 0, 0.4812, 0.1076], ["Te", "4c", 0, 0.3526, 0.25]], "relaxed_in": "r²SCAN", "starting_structure": "a guess, made by putting other elements into another crystal's structure, and relaxing or resizing it with learned potentials"}, "values": {"sites": {"Sc1": {"Vzz_1e21_V_per_m2": 3.69, "asymmetry": 0.17, "Vzz_axis": "along b (towards a neighbouring Te)", "isotope": "45Sc", "quadrupole_coupling_size_MHz": 19.6, "highest_NQR_line_MHz": 4.19}, "Sc2": {"Vzz_1e21_V_per_m2": 2.59, "asymmetry": 0.45, "Vzz_axis": "at 46° to its shortest bond (to Sc)", "isotope": "45Sc", "quadrupole_coupling_size_MHz": 13.8, "highest_NQR_line_MHz": 2.89}, "Sc3": {"Vzz_1e21_V_per_m2": -1.12, "asymmetry": 0.55, "Vzz_axis": "at 54° to its shortest bond (to Te)", "isotope": "45Sc", "quadrupole_coupling_size_MHz": 5.95, "highest_NQR_line_MHz": 1.23}, "Sc4": {"Vzz_1e21_V_per_m2": -1.72, "asymmetry": 0.9, "Vzz_axis": "along a", "isotope": "45Sc", "quadrupole_coupling_size_MHz": 9.15, "highest_NQR_line_MHz": 1.79}, "Te": {"Vzz_1e21_V_per_m2": -13.9, "asymmetry": 0.69}}}, "ground_state": {"method": "r²SCAN", "program": "dft", "energy_above_hull_meV_per_atom": 22, "magnetic_order": "antiferromagnetic", "kind_of_order_is_decided_in_this_method": false}, "notes_on_the_results": {"notes": ["At Te, a coarser mesh of k-points may change the gradient by up to a quarter, or by 0.04 × 10²¹ V/m² where it is small.", "Where the asymmetry is near 1, Vzz's sign and axis say little.", "The remaining notes are on the crystal's structure and ground state.", "The magnetic order is undecided, since the lowest states are too close to rank with confidence. DFT often gives a metal weak moments that the real one lacks, so this one's may not be real."]}, "run_times": {"this_property": ["r²SCAN single point with electric field gradients (32 atoms, 120 k-points, spin-polarised): 5.8 min on 16 vCPUs (Intel Xeon).", "r²SCAN single point with electric field gradients on a coarser k-mesh as a check (32 atoms, 72 k-points, spin-polarised): 3.5 min on 16 vCPUs (Intel Xeon).", "Together these used 2.5 vCPU-hours."]}}